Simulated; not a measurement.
{"formula": "PbNdInCl6", "space_group": "P-31c", "property": "effective masses", "method": {"name": "r²SCAN+rVV10 without spin–orbit coupling or phonons, as the bare bands' conductivity masses, averaged over each edge's carriers at 300 K", "program": "Our DFT code and BoltzTraP2 26.3.1"}, "notes": ["A carrier's mass is the harmonic mean over directions.", "The distance to the next band is the least at one k-point, among the states within 0.1 eV of the edge.", "Spin–orbit coupling on its heavy atoms can change the masses markedly.", "Real 4f levels, which are left out, can lie within the gap, and then take the place of a band edge.", "The remaining notes are on the crystal's structure and ground state.", "Nd is calculated as trivalent, with its 4f electrons held in the core, so their moment and levels are left out. Its PAW file is pslibrary's, regenerated with an added f projector that was set by agreement with VASP.", "The gap in r²SCAN+rVV10 is usually too narrow, but the 4f levels that are left out, above all Pr's and Tb's, can really lie inside a wide gap, and make the real one narrower still.", "With spin–orbit coupling a gap in r²SCAN+rVV10 is usually too narrow, so it needn't be nearer the real one than the gap without.", "The ground state's values with spin–orbit coupling are our DFT code's without it, plus the changes that VASP finds in r²SCAN, since our DFT code can't add it with our PAW files that hold 4f electrons in the core."], "caution": "Some of these results are doubtful; see the notes after them.", "values": {"electron_mass_mₑ": 3.6, "electron_masses_by_direction_mₑ": {"in the ab plane": 4.8, "along c": 2.4}, "electron_density_of_states_mass_mₑ": 7.0, "effective_density_of_conduction_states_at_300_K_per_cm3": 4.7e+20, "conduction_bottom_at": "M", "distance_to_the_next_conduction_band_eV": 0.0, "hole_mass_mₑ": 2.1, "hole_masses_by_direction_mₑ": {"in the ab plane": 1.5, "along c": 26}, "hole_density_of_states_mass_mₑ": 2.7, "effective_density_of_valence_states_at_300_K_per_cm3": 1.1e+20, "valence_top_at": "Γ", "distance_to_the_next_valence_band_eV": 0.0}, "structure": {"cell": {"a": 7.396, "c": 12.566}, "sites": [["Pb", "2c", "1/3", "2/3", 0.25], ["Nd", "2d", "2/3", "1/3", 0.25], ["In", "2b", 0, 0, 0], ["Cl", "12i", 0.0144, 0.3727, 0.6272]], "relaxed_in": "r²SCAN+rVV10", "starting_structure": "a calculated one from the Alexandria database"}, "ground_state": {"method": "r²SCAN+rVV10", "program": "our DFT code", "energy_above_hull_meV_per_atom": 96, "magnetic_order_without_4f_moments": "none"}, "notes_on_the_results": {"notes": ["The remaining notes are on the crystal's structure and ground state.", "The ground state's band edges weren't searched for again with spin–orbit coupling, so its gap with that may be too wide."], "on_the_method": {"known_error": "We have no test on bands as narrow as its electrons', whose masses depend strongly on the functional, and whose real carriers often hop as small polarons."}}, "run_times": {"this_property": ["Our DFT code, r²SCAN+rVV10 single point with band energies, 5 runs (18 atoms, 18 k-points): from 9 s (bands at 24 k-points) to 74 s (bands at 320 k-points) on 16 vCPUs (Intel Xeon), summing to 3.1 min.", "BoltzTraP2, band interpolation and Boltzmann transport (18 atoms, 12 bands, 204 irreducible k-points): 6 s on 4 vCPUs (Intel Xeon).", "Together these used 49 vCPU-minutes."]}}